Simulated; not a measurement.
{"fragment": "I", "formula": "I", "face": "NiSi(111)", "about": "Part of a network of reactions for the thermal atomic layer deposition of NiSi on itself. The slab was cut from the crystal at rev-vdW-DF2's lattice (a = 5.156, b = 3.364, c = 5.600 Å), and is 8.2 Å thick, with its lowest 57% of atoms held and Ni and Si outermost. In rev-vdW-DF2 it had the lowest surface energy, by only 1 to 3%, of 39 endings of 9 low-index faces that aren't polar, each in its smallest cell, at chemical potentials midway between those of the film's equilibria with its two neighbouring solids. In rev-vdW-DF2's tests of this slab with Cl, CO and an adatom, a finer k-mesh than the energies' moved an energy of adsorption by up to 0.01 eV (0.8%), a wider cell (where the site was the same) by 0.009 eV (0.7%), and more held layers by 0.03 eV (2.3%), where the percentages are of those energies' mean size.", "method": "Plane-wave PAW DFT. rev-vdW-DF2 made the structures and vibrations, from starts that learned potentials proposed, and r²SCAN+rVV10, optB88-vdW and RPBE are single points on those structures. optB88-vdW is close kin to rev-vdW-DF2, so their agreement shows little, and RPBE has no dispersion, so it binds large fragments too weakly. A star marks what is adsorbed. Each fragment is alone in its cell on a clean face, where a film that grows is crowded and rough. Energies are electronic, with no zero-point energy unless they say so. The slab is Ni42Si48, with its lowest 51 atoms held, in a cell of 1.16 nm² by 25 Å, with a dipole correction. Its k-mesh is 2×2 shifted for structures and 3×3 shifted for energies, which are extrapolated from a Gaussian smearing of 0.2 eV. Each energy had a search for lower electronic states. rev-vdW-DF2's also tested for a magnet, and the other methods have spin only where it found one. Free molecules and solids were relaxed in rev-vdW-DF2 too, in cells and meshes of their own, and each method has one cutoff for them and the slab. Atoms count as bonded within 1.22 times the sum of their covalent radii plus 0.1 Å, and hollows of different stacking aren't told apart. Wavenumbers are with the slab held still, so by the reduced mass the stretch of a bond to one of its atoms is too low, by up to about half where that atom is much the lighter.", "search": "The learned potential PET-MAD relaxed 32 starts, which were made by docking it at random sites. Another learned potential relaxed 48 more starts. DFT relaxed 5 of the proposed structures.", "known_errors": ["Against 9 binding energies of H, O and small molecules on Ru, Rh and Ir, derived from measurements, the mean absolute error was 0.33 eV (29% of the mean size) in rev-vdW-DF2, 0.49 (43%) in r²SCAN+rVV10, 0.33 (29%) in optB88-vdW and 0.29 (25%) in RPBE. In rev-vdW-DF2, all of them were too strong. RPBE's error is mostly that of NH₃ and two alkanes, which it binds too weakly or not at all. In rev-vdW-DF2, 7 differences between them of over 0.2 eV (0.61 on average) were 25% off, and 100% had the right sign. So rev-vdW-DF2 missed our pass mark (0.2 eV and 25%, with differences under 50% off and 85% right in sign). Trends between faces are barely tested. No measured case had a halogen, a precursor or a large ligand, or was on Mo or a compound.", "A random 75 early fragments were searched again, about three times as hard and from another seed. In rev-vdW-DF2 that found a state over 0.1 eV lower (3% of a mean formation energy) in 6 of them, by at most 0.8 eV. The larger ones among them had had about 50 to 65 starts on PET-MAD, where later ones have 112."], "adsorption_energy_eV": {"reaction": "I(g) → I*", "unpaired_electrons_in_the_gas": 1, "rev-vdW-DF2": -2.8, "r²SCAN+rVV10": -2.91, "optB88-vdW": -2.8, "RPBE": -2.33, "range": "0.58 eV, 21% of their mean size (0.11 eV without RPBE)", "signs": "agree"}, "formation_energy_eV": {"reaction": "HI(g) → I* + 0.5 H2(g)", "rev-vdW-DF2": -1.67, "r²SCAN+rVV10": -1.82, "optB88-vdW": -1.72, "RPBE": -1.3, "range": "0.52 eV, 32% of their mean size (0.15 eV without RPBE)", "signs": "agree"}, "desorption": {"about": "Whole, by detailed balance with an ideal gas, assuming that every collision sticks with no barrier, on 15 sites a nm². It may react sooner. The adsorbate's atoms vibrate harmonically on a rigid slab, with imaginary modes and those under 50 cm⁻¹ raised to that, which understates the entropy of what is loosely bound.", "°C": [200, 300, 400], "rev-vdW-DF2_zero_point_change_on_adsorbing_eV": 0.01, "free_energy_of_adsorption_at_10_Pa_eV": {"rev-vdW-DF2": [-1.81, -1.61, -1.4], "r²SCAN+rVV10": [-1.92, -1.72, -1.51], "optB88-vdW": [-1.81, -1.61, -1.4], "RPBE": [-1.34, -1.14, -0.93]}, "log10_rate_constant_per_s": {"rev-vdW-DF2": [-15.4, -10.3, -6.7], "r²SCAN+rVV10": [-16.6, -11.3, -7.6], "optB88-vdW": [-15.4, -10.3, -6.7], "RPBE": [-10.4, -6.2, -3.2], "range": [6.2, 5.1, 4.4], "range_without_RPBE": [1.2, 1.0, 0.9]}}, "in_rev-vdW-DF2": {"bonded": "I to 1 Si", "bonds_to_the_slab_Å": {"I1–Si(s)": [2.5]}, "bader_charge_e": -0.45, "work_function_eV": {"clean": 4.92, "with_it": 5.0}, "largest_move_of_a_slab_atom_Å": 0.07, "wavenumbers_cm-1": "26 35 136", "poses_and_their_eV_above_it_on_the_structures_mesh": [["I to 1 Si", 0.0], ["I to 1 Ni and 1 Si", 0.37], ["I to 1 Si", 0.45]], "structure_Å": "I1 0.00 0.00 2.43; Si(s) 0.56 0.07 -0.01"}, "run_times": ["a search for a fragment's poses with the learned potential PET-MAD (91 atoms): 94 s on 16 vCPUs (AMD EPYC).", "relaxations with a learned potential, and not DFT (91 atoms): 2 s on one shared H100.", "rev-vdW-DF2 relaxation of a slab, 6 runs (90 to 91 atoms): 40 to 81 s each on 16 vCPUs (AMD EPYC).", "rev-vdW-DF2 single point on a slab, with a search for lower electronic states, 3 runs (90 to 91 atoms): 27 to 255 s each on 16 vCPUs (AMD EPYC).", "r²SCAN+rVV10 single point on a slab, with a search for lower electronic states, 2 runs (90 to 91 atoms): 126 to 155 s each on 16 vCPUs (AMD EPYC).", "optB88-vdW single point on a slab, with a search for lower electronic states, 2 runs (90 to 91 atoms): 39 to 44 s each on 16 vCPUs (AMD EPYC).", "RPBE single point on a slab, with a search for lower electronic states, 2 runs (90 to 91 atoms): 29 to 34 s each on 16 vCPUs (AMD EPYC).", "rev-vdW-DF2 force constants of an adsorbate by finite differences in the DFT code (91 atoms): 99 s on 16 vCPUs (AMD EPYC)."]}